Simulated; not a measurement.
{"formula": "Pt3Si", "space_group": "I4/mcm", "property": "optical response and colour of a metal", "method": {"name": "r²SCAN", "program": "dft", "known_error": "In our tests on 21 metals, its reflectance near 633 nm missed the measured one by 4 percentage points in the median, but by 19 to 28 in copper, TiN and AuAl₂, and in an earlier test by 38 in VN."}, "notes": ["The spectrum is that of independent particles, without local fields or spin–orbit coupling. The free electrons' damping isn't calculated, but taken as 0.1 eV. The transitions between bands are smeared by 0.1 eV, and their lifetimes, which would smooth peaks and dips, are left out.", "A reflectance is a flat surface's at normal incidence, and the colour is that of its mirror reflection in daylight. They and ε are means over polarisations. The film is free-standing and has that mean ε, and the sunlight is AM1.5G. The sphere is far smaller than the wavelength, and a value for a range is a mean over photon energy.", "The lowest plasmon is taken as the first energy at which ε₁ rises through zero with an ε₂ under 2, or under 5 if that zero is sharp. The strongest peak of energy loss can lie far higher. Over 8 eV ε₁ often grazes zero, so the plasmon can be many eV wide, and another zero could have counted. Its energy hasn't been tested against measurement."], "caution": "The crystal's structure or ground state is in some doubt; see the notes after the results.", "values": {"unscreened_plasma_energy_of_free_electrons_eV": 2.58, "least_unscreened_plasma_energy_over_polarisations_eV": 2.25, "polarisation_of_plasmon_and_onset": "across c", "lowest_plasmon_eV": 18.16, "interband_onset_eV": null, "reflectance_percent": {"450 nm": 51, "550 nm": 56, "633 nm": 56, "650 nm": 56}, "permittivity_at_633_nm": {"ε1": 4.4, "ε2": 27}, "interband_ε2": {"0.5 eV": 61, "0.75 eV": 44, "1 eV": 33, "1.25 eV": 32, "1.5 eV": 29, "2 eV": 26, "3 eV": 16, "5 eV": 8.7}, "colour_CIELAB": {"L*": 79, "a*": -1, "b*": 4, "C*": 4}, "sunlight_absorbed_by_an_opaque_piece_percent": 43, "daylight_through_a_10_nm_film_percent": 18, "width_of_hyperbolic_range_eV": 0.0, "absorption_of_a_small_sphere_in_water_um2_per_um3": {"400 to 700 nm": 12, "700 to 1350 nm": 4.0}, "mean_interband_ε2_from_800_to_2500_nm": 38}, "structure": {"cell": {"a": 5.491, "c": 7.816}, "sites": [["Pt", "4a", 0, 0, 0.25], ["Pt", "8h", 0.1811, 0.6811, 0], ["Si", "4b", 0, 0.5, 0.25]], "relaxed_in": "r²SCAN", "starting_structure": "a guess, made by putting other elements into another crystal's structure, and relaxing or resizing it with learned potentials"}, "ground_state": {"method": "r²SCAN", "program": "dft", "energy_above_hull_meV_per_atom": 109, "magnetic_order": "none"}, "notes_on_the_results": {"notes": ["The free electrons' plasma energy is 2.58 eV (2.7 across c and 2.2 along c). The plasmon is given for light polarised across c, where the crystal conducts best. That polarisation's ε₁ first rises through zero at 0.54 eV, but with an ε₂ of 70 that is too damped to count as a plasmon. The lowest zero that is sharp, or has little loss, is the plasmon at 18.16 eV.", "For light polarised across c, the ε₂ of the transitions between bands is already over 1 at 0.3 eV, the lowest energy that is looked at, so no onset is given. A clear window, in which it stays under 1 just above the plasmon, is looked for only where the plasmon lies under 5 eV.", "At 633 nm, depending on the polarisation, it reflects 53% across c and 60% along c, a contrast of 7 points.", "The absorption of a small sphere of it in water has no strong, clear peak between 0.5 and 5 eV, but rises to 54 μm² per μm³ by 5 eV. The sphere's plasmon needs ε₁ near −3.5 and a small ε₂.", "From 5.83 eV to 7.07 eV, ε₁ is negative for one polarisation and positive for another, and that is the widest of several such stretches. But to count as hyperbolic it has to be larger in size than ε₂ in both, and no such range is 0.05 eV wide. Within that stretch it comes nearest at 6.12 eV, where ε is 0.95 + 7.2i across c and −1.1 + 8.3i along c.", "The remaining notes are on the crystal's structure and ground state.", "Another structure of this formula, one from the Materials Project in space group Pnma, lies 37 meV per atom below the crystal."]}, "run_times": {"this_property": ["r²SCAN single point with independent-particle optics (8 atoms, 8×8×8 k-mesh, 126 bands, k·p interpolation between the k-points): 82 s on 4 vCPUs (AMD EPYC)."]}}